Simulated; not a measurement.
{"formula": "C9H27Si3Sn", "space_group": "R32", "property": "electric field gradients and quadrupole couplings", "method": {"name": "r²SCAN+rVV10", "program": "dft", "known_error": "In our tests on 74 crystals, 83 quadrupole couplings of various elements lay typically 10% from the measured ones, and within 25% four times in five, though small ones can be far off."}, "notes": ["The gradients are for atoms at rest. Vzz is the tensor's principal value of largest size. A coupling is the size of eQVzz/h, for the isotope's tabulated quadrupole moment Q (Stone, IAEA, INDC(NDS)-0833, 2021). A site's number counts its element's sites in the structure's order.", "Spin–orbit coupling is left out, which can move the gradients at and beside Sn. In our tests it moved some heavy elements' by next to nothing, and Bi's in Bi₂Se₃ by over half.", "Our tests had no ²H. Where water or a CH₃, NH₃ or NH₄ group turns, a measured coupling is an average, and can be far smaller.", "The remaining notes are on the crystal's structure and ground state.", "In a crystal of molecules, the gap in r²SCAN+rVV10 was typically 35 to 45% narrower than by G₀W₀ in our tests."], "caution": "The crystal's structure or ground state is in some doubt; see the notes after the results.", "values": {"sites": {"Sn": {"Vzz_1e21_V_per_m2": 9.08, "asymmetry": 0.0}, "Si": {"Vzz_1e21_V_per_m2": 1.88, "asymmetry": 0.14}, "C1": {"Vzz_1e21_V_per_m2": -1.13, "asymmetry": 0.06}, "C2": {"Vzz_1e21_V_per_m2": -1.06, "asymmetry": 0.14}, "C3": {"Vzz_1e21_V_per_m2": -1.02, "asymmetry": 0.09}, "H1": {"Vzz_1e21_V_per_m2": 2.88, "asymmetry": 0.03, "Vzz_axis": "towards a neighbouring C", "isotope": "2H", "quadrupole_coupling_size_MHz": 0.199, "highest_NQR_line_MHz": 0.151}, "H2": {"Vzz_1e21_V_per_m2": 2.85, "asymmetry": 0.03, "Vzz_axis": "towards a neighbouring C", "isotope": "2H", "quadrupole_coupling_size_MHz": 0.197, "highest_NQR_line_MHz": 0.149}, "H3": {"Vzz_1e21_V_per_m2": 2.85, "asymmetry": 0.03, "Vzz_axis": "towards a neighbouring C", "isotope": "2H", "quadrupole_coupling_size_MHz": 0.197, "highest_NQR_line_MHz": 0.149}, "H4": {"Vzz_1e21_V_per_m2": 2.88, "asymmetry": 0.03, "Vzz_axis": "towards a neighbouring C", "isotope": "2H", "quadrupole_coupling_size_MHz": 0.199, "highest_NQR_line_MHz": 0.151}, "H5": {"Vzz_1e21_V_per_m2": 2.89, "asymmetry": 0.03, "Vzz_axis": "towards a neighbouring C", "isotope": "2H", "quadrupole_coupling_size_MHz": 0.2, "highest_NQR_line_MHz": 0.151}, "H6": {"Vzz_1e21_V_per_m2": 2.89, "asymmetry": 0.03, "Vzz_axis": "at right angles to c (towards a neighbouring C)", "isotope": "2H", "quadrupole_coupling_size_MHz": 0.2, "highest_NQR_line_MHz": 0.151}, "H7": {"Vzz_1e21_V_per_m2": 2.89, "asymmetry": 0.03, "Vzz_axis": "towards a neighbouring C", "isotope": "2H", "quadrupole_coupling_size_MHz": 0.2, "highest_NQR_line_MHz": 0.151}, "H8": {"Vzz_1e21_V_per_m2": 2.88, "asymmetry": 0.03, "Vzz_axis": "towards a neighbouring C", "isotope": "2H", "quadrupole_coupling_size_MHz": 0.199, "highest_NQR_line_MHz": 0.151}, "H9": {"Vzz_1e21_V_per_m2": 2.85, "asymmetry": 0.03, "Vzz_axis": "towards a neighbouring C", "isotope": "2H", "quadrupole_coupling_size_MHz": 0.197, "highest_NQR_line_MHz": 0.149}}}, "structure": {"cell": {"a": 16.43, "c": 11.733}, "sites": [["Sn", "6c", 0, 0, 0.1195], ["Si", "18f", 0.0812, 0.1665, 0.2083], ["C", "18f", -0.003, 0.2159, 0.8053], ["C", "18f", 0.0562, 0.8997, 0.3645], ["C", "18f", 0.0841, 0.616, 0.81], ["H", "18f", -0.0164, 0.8446, 0.3794], ["H", "18f", 0.0374, 0.2901, 0.23], ["H", "18f", 0.0195, 0.5875, 0.8605], ["H", "18f", 0.0667, 0.9635, 0.4067], ["H", "18f", 0.0147, 0.238, 0.8939], ["H", "18f", -0.0256, 0.756, 0.1412], ["H", "18f", 0.0766, 0.8081, 0.0562], ["H", "18f", 0.0631, 0.2404, 0.7591], ["H", "18f", 0.1019, 0.8782, 0.4068]], "relaxed_in": "r²SCAN+rVV10", "starting_structure": "a measured one from the Crystallography Open Database"}, "ground_state": {"method": "r²SCAN+rVV10", "program": "dft", "energy_above_hull_meV_per_atom": 64, "magnetic_order": "none"}, "notes_on_the_results": {"notes": ["The remaining notes are on the crystal's structure and ground state.", "The crystal's relaxation moved far from the starting structure."]}, "run_times": {"this_property": ["r²SCAN+rVV10 single point with electric field gradients (80 atoms, 54 k-points): 23 s on 16 vCPUs (AMD EPYC)."]}}